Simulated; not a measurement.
{"step": "MoF2* + H* → MoF* + HF*", "face": "Mo(321)", "about": "Part of a network of reactions for the thermal atomic layer deposition of Mo on itself. The slab was cut from the crystal at rev-vdW-DF2's lattice (a = 3.149 Å), and is 8.2 Å thick, with its lowest 45% of atoms held. It has narrow (110) terraces, between close-packed steps. In rev-vdW-DF2's tests of this slab with Cl, CO and an adatom, a finer k-mesh than the energies' moved an energy of adsorption by up to 0.02 eV (0.9%), a wider cell (where the site was the same) by 0.010 eV (0.5%), and more held layers by 0.007 eV (0.4%), where the percentages are of those energies' mean size.", "method": "Plane-wave PAW DFT in our DFT code. rev-vdW-DF2 made the structures and vibrations, from starts that learned potentials proposed, and r²SCAN+rVV10, optB88-vdW and RPBE are single points on those structures. optB88-vdW is close kin to rev-vdW-DF2, so their agreement shows little, and RPBE has no dispersion, so it binds large fragments too weakly. A star marks what is adsorbed. Each fragment is alone in its cell on a clean face, where a film that grows is crowded and rough. Energies are electronic, with no zero-point energy unless they say so. The slab is Mo66, with its lowest 30 atoms held, in a cell of 1.11 nm² by 25 Å, with a dipole correction. Its k-mesh is 2×2 shifted for structures and 3×3 for energies, which are extrapolated from a Gaussian smearing of 0.2 eV. Each energy had a search for lower electronic states. rev-vdW-DF2's also tested for a magnet, and the other methods have spin only where it found one. Wavenumbers are with the slab held still, so by the reduced mass the stretch of a bond to one of its atoms is too low, by up to about half where that atom is much the lighter. Reactants and products are each at their lowest found, and apart, from runs that aren't among those timed here. Atoms count as bonded within 1.22 times the sum of their covalent radii plus 0.1 Å, and hollows of different stacking aren't told apart.", "search": "The learned potential PET-MAD began 54 scans and 120 guesses with the bonds half made, and refined the lowest, which it also tried at 72 other places. Another learned potential climbed from 32 copies of the lowest tops. DFT tried 2 of the lowest paths, and a lower one may exist. Moves between sites and conformers are taken to be faster than the step. One calculator jumped between all these structures, which is the likely cause of any warning on its trajectory's energy. This is a second and harder search, whose top is given in place of the first one's.", "known_errors": ["Against 15 barriers of small molecules on Ru, Rh, Ir and NiAl, derived from measurements (three are those of functionals that match molecular beams, one of them RPBE), the mean absolute error was 0.41 eV (46% of the mean size) in rev-vdW-DF2, 0.50 (55%) in r²SCAN+rVV10, 0.35 (39%) in optB88-vdW and 0.16 (18%) in RPBE. On average rev-vdW-DF2 put the 7 from the gas 0.56 eV (77%) too low, the 5 splittings on the surface 0.29 eV (31%) too low and the 3 recombinations 0.28 eV (22%) too high. In rev-vdW-DF2, 29 differences between them of over 0.2 eV (0.87 on average) were 58% off, and 86% had the right sign. So rev-vdW-DF2 missed our pass mark (0.2 eV and 25%, with differences under 50% off and 85% right in sign). RPBE met it. Trends between faces are barely tested. No measured case had a halogen, a precursor or a large ligand, or was on Mo or a silicide.", "In all 26 whole reactions that were checked against tabulated enthalpies (of metal halides, carbonyls and RuO₄), all four methods put the way from the gaseous precursor to the film too far uphill, by a mean 1.6 to 1.9 eV a molecule (47% to 57% of the mean size). Their spread doesn't show this error, and how it's shared among the steps is unknown.", "A random 162 steps were searched again on PET-MAD alone, about three times as hard and from another seed. In rev-vdW-DF2 its top was over 0.1 eV lower (about 14% of a typical barrier) in 24, and that much higher in 11. Only 10 of the lower ones were converged saddles that lead to the products, and those were at most 0.5 eV lower.", "As a test of the program alone, VASP made r²SCAN+rVV10 single points on the same structures for 1099 steps of smaller fragments without spin. Its barriers differed from our DFT code's by a mean 0.004 eV (0.6% of their mean size), and by at most 0.03."], "outcome": "The top is a saddle that was converged on DFT's forces, with a negative curvature along its mode. DFT relaxations from its two sides gave the structures before and after it. Those could stop at 0.05 eV/Å, so either may be a shelf and no true minimum.", "top_above_the_reactants_eV": {"rev-vdW-DF2": 1.94, "r²SCAN+rVV10": 2.12, "optB88-vdW": 2.02, "RPBE": 1.86, "range": "0.26 eV, 13% of their mean size (0.18 eV without RPBE)"}, "reaction_energy_eV": {"rev-vdW-DF2": 1.47, "r²SCAN+rVV10": 1.7, "optB88-vdW": 1.55, "RPBE": 1.22, "range": "0.48 eV, 32% of their mean size (0.23 eV without RPBE)", "signs": "agree"}, "rates": {"about": "By transition-state theory, at kT/h over the highest in free energy of the top and the two sides, with no tunnelling, diffusion or count of equivalent paths. Where two fragments meet, a constant is per site, and is to be multiplied by both coverages. The adsorbate's atoms vibrate harmonically on a rigid slab, with imaginary modes and those under 50 cm⁻¹ raised to that, which understates the entropy of what is loosely bound.", "°C": [200, 300, 400], "forward": {"rev-vdW-DF2_zero_point_change_to_the_top_eV": -0.09, "rev-vdW-DF2_prefactor_over_the_top_at_300_°C_per_s": "3.1e+13", "log10_rate_constant_per_s": {"rev-vdW-DF2": [-6.3, -2.8, -0.3], "r²SCAN+rVV10": [-8.3, -4.4, -1.7], "optB88-vdW": [-7.2, -3.5, -0.9], "RPBE": [-5.4, -2.1, 0.3], "range": [2.9, 2.3, 2.0], "range_without_RPBE": [2.0, 1.6, 1.4]}}, "backward": {"rev-vdW-DF2_zero_point_change_to_the_top_eV": -0.12, "rev-vdW-DF2_prefactor_over_the_top_at_300_°C_per_s": "1.4e+12", "log10_rate_constant_per_s": {"rev-vdW-DF2": [8.4, 9.1, 9.6], "r²SCAN+rVV10": [8.9, 9.5, 9.9], "optB88-vdW": [8.4, 9.1, 9.6], "RPBE": [6.6, 7.6, 8.3], "range": [2.3, 1.9, 1.6], "range_without_RPBE": [0.5, 0.4, 0.3]}}}, "in_rev-vdW-DF2": {"apart": {"MoF2*": "Mo to 6 Mo; F to 1 Mo (×2)", "H*": "H to 2 Mo", "MoF*": "Mo to 6 Mo", "HF*": "F to 1 Mo"}, "along_the_path": {"before": {"eV_against_the_top_on_the_structures_mesh": -1.87, "parting_Mo1–F3_Å": 2.17, "forming_F3–H4_Å": 3.16, "bonded": "Mo to 6 Mo; F to 1 Mo (×2); H to 3 Mo"}, "top": {"eV_against_the_top_on_the_structures_mesh": 0.0, "parting_Mo1–F3_Å": 3.69, "forming_F3–H4_Å": 1.14, "bonded": "Mo to 6 Mo; F to 1 Mo (×2); H to 1 Mo"}, "after": {"eV_against_the_top_on_the_structures_mesh": -0.07, "parting_Mo1–F3_Å": 3.71, "forming_F3–H4_Å": 0.98, "bonded": "Mo to 6 Mo; F to 1 Mo (×2)"}}, "at_the_top": {"bonds_to_the_slab_Å": {"Mo1–Mo(s)": [2.38, 2.62, 2.69, 2.9, 2.96, 3.01], "F2–Mo(s)": [2.17], "F3–Mo(s)": [2.25], "H4–Mo(s)": [2.17]}, "own_bonds_Å": {"Mo1–F2": 2.12, "F3–H4": 1.14}, "bader_charge_e": -0.88, "bader_charges_e": {"Mo1": 0.26, "F2": -0.71, "F3": -0.69, "H4": 0.26}, "work_function_eV": {"clean": 4.45, "with_it": 4.78}, "d_band_centre_of_the_bonded_atoms_when_clean_eV": -0.2, "largest_move_of_a_slab_atom_Å": 0.16, "wavenumbers_cm-1": "814i 78 90 107 118 137 180 211 376 396 521 1142", "structure_Å": "Mo1 0.00 0.00 0.71; F2 -1.77 0.29 1.84; F3 -1.66 -3.02 2.03; H4 -2.28 -3.45 1.17; Mo(s) -0.77 0.20 -1.53; Mo(s) 1.31 -1.68 -1.42; Mo(s) 0.21 2.59 -0.69; Mo(s) 2.19 0.72 -0.67; Mo(s) -2.79 -0.50 0.11; Mo(s) -0.71 -2.44 0.07"}}, "run_times": ["a search for a fragment's poses with the learned potential PET-MAD (69 atoms): 999 s on 16 vCPUs (AMD EPYC).", "a search for a step's saddles with the learned potential PET-MAD (70 atoms): 2,336 s on 16 vCPUs (AMD EPYC).", "rev-vdW-DF2 search for a saddle and its ends in our DFT code, with the learned potential PET-MAD choosing the steps (70 atoms): 1,414 s on 16 vCPUs (Intel Xeon).", "rev-vdW-DF2 relaxation of a slab in our DFT code (66 atoms): 29 s on 16 vCPUs (AMD EPYC).", "rev-vdW-DF2 single point on a slab in our DFT code, with a search for lower electronic states, 3 runs (66 to 70 atoms): 16 to 619 s each on 16 vCPUs (AMD EPYC, Intel Xeon).", "r²SCAN+rVV10 single point on a slab in our DFT code, with a search for lower electronic states, 2 runs (66 to 70 atoms): 117 to 279 s each on 16 vCPUs (AMD EPYC, Intel Xeon).", "optB88-vdW single point on a slab in our DFT code, with a search for lower electronic states, 2 runs (66 to 70 atoms): 36 to 77 s each on 16 vCPUs (AMD EPYC, Intel Xeon).", "RPBE single point on a slab in our DFT code, with a search for lower electronic states, 2 runs (66 to 70 atoms): 34 to 229 s each on 16 vCPUs (AMD EPYC, Intel Xeon).", "searches for saddles and their ends with a learned potential, and not DFT (70 atoms): 14 s on one shared H100.", "rev-vdW-DF2 force constants of an adsorbate by finite differences in our DFT code (70 atoms): 424 s on 16 vCPUs (Intel Xeon)."]}